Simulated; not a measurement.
{"formula": "YbYCl6", "space_group": "C2", "property": "altermagnetism and spin splitting", "method": {"name": "r²SCAN+rVV10", "program": "dft", "known_error": "Its classing of a given order agreed with a second analysis for all 137 antiferromagnets in our tests, so it is as sure as the calculated order and structure."}, "notes": ["These values belong to the calculated collinear order, which may well not be the real one, and another order would have others.", "In the calculated order, spins are opposed in all of the Yb–Yb pairs at 6.27 Å and in none at 6.77 Å. The real crystal's pattern can be another.", "The values leave out spin–orbit coupling.", "The remaining notes are on the crystal's structure and ground state.", "r²SCAN binds trivalent Yb too weakly, by about 0.6 eV for each Yb atom beyond its usual error, and divalent YbCl₂ by 0.4, in our tests against measurement. It also puts Yb's filled 4f levels too high, which narrows the gap of a compound of divalent Yb or closes it.", "Beside the open 4f shell of trivalent Ce, Eu or Yb, the gap in r²SCAN+rVV10 usually opens at the 4f levels, and was 4 to 8 times too narrow in our tests on five oxides.", "With spin–orbit coupling a gap in r²SCAN+rVV10 is usually too narrow, so it needn't be nearer the real one than the gap without.", "r²SCAN+rVV10 can choose the wrong magnetic order, or give one to a crystal that really has none."], "caution": "The crystal's structure or ground state is in some doubt; see the notes after the results.", "structure": {"cell": {"a": 6.79, "b": 11.722, "c": 6.275, "beta": 110.99}, "sites": [["Yb", "2a", 0, 0, 0], ["Y", "2a", 0, 0.3326, 0], ["Cl", "4c", 0.2235, 0.1641, 0.2505], ["Cl", "4c", 0.2398, 0.991, 0.7572], ["Cl", "4c", 0.2458, 0.344, 0.7558]], "relaxed_in": "r²SCAN+rVV10", "starting_structure": "a guess, made by putting other elements into another crystal's structure, and relaxing or resizing it with learned potentials"}, "values": {"is_altermagnet": false, "largest_spin_moment_within_a_sphere_μB": 0.87}, "ground_state": {"method": "r²SCAN+rVV10", "program": "dft", "energy_above_hull_meV_per_atom": 15, "magnetic_order": "antiferromagnetic", "kind_of_order_is_decided_in_this_method": false}, "notes_on_the_results": {"notes": ["It isn't an altermagnet, since a translation takes one spin's atoms to the other's, which makes the two spins' bands the same at every k-point. None of the orders that were searched is one.", "The remaining notes are on the crystal's structure and ground state.", "The magnetic order is undecided, since the lowest states are too close to rank with confidence.", "The gap depends on the order: in r²SCAN+rVV10 and on the same k-points, another state, with a net moment of 1.0 μB per formula unit, has a gap that is 0.10 eV narrower."]}}